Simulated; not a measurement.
{"formula": "HfNi2P2", "space_group": "P-3m1", "property": "relaxed structure and formation energy", "method": {"name": "r²SCAN", "program": "dft", "known_error": "On magnetic metals in our tests, it missed measured formation enthalpies by 0.08 eV per atom and volumes by 2% on average. Its competing phases and elements may have used any of our builds. Put on one zero, their energies agreed within 0.13 meV per atom in nine of ten, but about one magnetic run in fifty ended in another state."}, "notes": ["A learned potential took the relaxation's first steps, and DFT finished it. No distortion of lower symmetry was looked for, except any that an order of spins or orbitals brings, so the crystal may be unstable against one.", "The values with spin–orbit coupling rest on a further run, with no atom moved and the spins started along c. All the others leave it out.", "The hull is built from a list of measured and predicted phases of these elements, in the same method. Most of those were relaxed by a learned potential and then loosely by DFT, which in a few left the potential's cell as it was.", "In our tests the cohesive energies of 22 transition metals missed by 0.4 eV per atom on average, and a compound carries its elements' errors in proportion.", "The states at the Fermi level are averaged over about 0.1 eV.", "The formation energy is relative to hcp Hf, ferromagnetic fcc Ni and black P (measured enthalpies usually start from red P or else from white P, which lies higher).", "Our list of phases has no other structure of this formula, so none was compared."], "caution": "Some of these results are doubtful; see the notes after them.", "values": {"formation_energy_eV_per_atom": -0.938, "energy_above_hull_meV_per_atom": 10, "cohesive_energy_eV_per_atom": 5.43, "band_gap_eV": 0.0, "states_at_fermi_level_per_eV_per_atom": 0.51, "unenhanced_sommerfeld_coefficient_mJ_per_K2_per_mol_of_atoms": 1.2, "density_g_per_cm3": 8.43, "volume_Å3_per_atom": 14.1, "magnetic_order": "antiferromagnetic", "kind_of_order_is_decided_in_this_method": false, "net_moment_μB_per_formula_unit": 0.0, "formation_energy_with_spin_orbit_eV_per_atom": -0.935, "band_gap_with_spin_orbit_eV": 0.0, "states_at_fermi_level_with_spin_orbit_per_eV_per_atom": 0.51, "dimensions_of_bonding": 3, "is_polar": false, "nearest_neighbours_Å": {"Ni–P": 2.21, "Hf–P": 2.65}, "neighbours": {"Hf": "6 P at 2.65 Å, 6 Ni at 3.04 Å and 6 Hf at 3.69 Å [HfP₆ octahedron]", "Ni": "4 P (3 at 2.21 and 1 at 2.24 Å), 3 Ni at 2.70 Å and 3 Hf at 3.04 Å [NiP₄ tetrahedron, angles 105 to 113°]", "P": "4 Ni (3 at 2.21 and 1 at 2.24 Å) and 3 Hf at 2.65 Å"}, "lowest_mixture_of_other_formulas": [{"formula": "Hf2Ni3P3", "space_group": "Pnma", "share_of_atoms": 0.8, "formation_energy_eV_per_atom": -1.064, "structure_is_from": "the Materials Project"}, {"formula": "Ni5P4", "space_group": "P6_3mc", "share_of_atoms": 0.15, "formation_energy_eV_per_atom": -0.504, "structure_is_from": "the Materials Project"}, {"formula": "NiP2", "space_group": "Pnnm", "share_of_atoms": 0.05, "formation_energy_eV_per_atom": -0.436, "structure_is_by_analogy": true}], "energy_above_that_mixture_meV_per_atom": 10}, "structure": {"cell": {"a": 3.69, "c": 5.977}, "sites": [["Hf", "1a", 0, 0, 0], ["Ni", "2d", "1/3", "2/3", 0.3616], ["P", "2d", "1/3", "2/3", 0.7371]], "relaxed_in": "r²SCAN", "before_relaxation": {"source": "a calculated one from the Alexandria database", "space_group": "P-3m1", "cell": {"a": 3.727, "c": 5.964}, "sites": [["Hf", "1a", 0, 0, 0], ["Ni", "2d", "1/3", "2/3", 0.3555], ["P", "2d", "1/3", "2/3", 0.7365]]}}, "notes_on_the_results": {"notes": ["Through its 6 P, Hf shares edges with 6 Hf and 6 Ni, and corners with 12 Ni. Through its 4 P, Ni shares edges with 3 Hf and 3 Ni, and corners with 6 Hf and 6 Ni (Ni–P–Ni 113°).", "The relaxed crystal is itself among the listed phases, one from Alexandria.", "The magnetic order is undecided, since the lowest states are too close to rank with confidence. Only some starts reach its moments, and DFT often gives such a metal moments that the real one lacks, so this one's may not be real."]}, "run_times": {"relaxation_and_ground_state": ["The learned potential PET-OMat, first guess at the structure, which DFT may not use (5 atoms): 15 s on 4 vCPUs (AMD EPYC).", "r²SCAN single point, 17 runs: from 6 s (5 atoms, 450 k-points, light settings) to 27 s (5 atoms, 1,521 k-points, spin-polarised) on 4 vCPUs (AMD EPYC), summing to 4.8 min.", "r²SCAN single point, 7 runs (10 atoms, spin-polarised): from 10 s to 35 s (both of those: 288 k-points, light settings) on 16 vCPUs (AMD EPYC), summing to 1.8 min.", "r²SCAN relaxation (5 atoms, 700 k-points, 6 steps): 16 s on 4 vCPUs (AMD EPYC).", "r²SCAN relaxation, 4 runs: from 11 s (5 atoms, 1,690 k-points, 5 steps) to 21 s (10 atoms, 845 k-points, spin-polarised, 4 steps) on 16 vCPUs (AMD EPYC), summing to 64 s.", "r²SCAN single point with band energies (10 atoms, 845 k-points, bands at 182 k-points, spin-polarised): 22 s on 16 vCPUs (AMD EPYC).", "r²SCAN single point with density of states (10 atoms, 144 k-points, 1,152-point k-mesh for the density of states, spin-polarised): 12 s on 16 vCPUs (AMD EPYC).", "r²SCAN+SOC single point with density of states (10 atoms, 144 k-points, 1,152-point k-mesh for the density of states): 34 s on 16 vCPUs (AMD EPYC).", "Together these used 85 vCPU-minutes."]}}